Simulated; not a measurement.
{"formula": "La2Y2Ru", "space_group": "C2/m", "property": "plasma frequency and Fermi velocity", "method": {"name": "r²SCAN", "program": "The DFT code and BoltzTraP2 26.3.1", "known_error": "In our tests on 28 metals, its plasma frequencies missed the measured ones by 13% in the median and were mostly too high, most of all in the magnets Fe and FeSn, at 1.7 and 2.6 times the measured."}, "notes": ["BoltzTraP2 interpolated the bands from 3749 irreducible k-points. The sums over the Fermi surface are at 300 K, without spin–orbit coupling. The plasma frequency is Drude's, unscreened. All electrons are taken to have one mean free path λ, which isn't calculated. Correlations that make electrons heavier are left out.", "These are the figures of the magnetic order that is given, and can change much with that order."], "caution": "The crystal's structure or ground state is in some doubt; see the notes after the results.", "values": {"plasma_frequency_eV": 2.12, "rms_fermi_velocity_1e5_m_per_s": 2.47, "resistivity_times_mean_free_path_1e-16_ohm_m2": 28.7, "lowest_plasma_frequency_eV": 1.79, "highest_plasma_frequency_eV": 2.39, "resistivity_times_mean_free_path_along_best_axis_1e-16_ohm_m2": 22.4, "resistivity_times_mean_free_path_along_worst_axis_1e-16_ohm_m2": 40.6, "spin_polarisation_of_current_percent": -11}, "structure": {"cell": {"a": 24.381, "b": 4.276, "c": 6.174, "beta": 91.12}, "sites": [["La", "4i", 0.0537, 0, 0.2608], ["La", "4i", 0.31, 0, 0.5478], ["Y", "4i", 0.1883, 0, 0.9751], ["Y", "4i", 0.4304, 0, 0.2276], ["Ru", "4i", 0.127, 0, 0.5897]], "relaxed_in": "r²SCAN", "starting_structure": "a calculated one from the Alexandria database"}, "ground_state": {"method": "r²SCAN", "program": "dft", "energy_above_hull_meV_per_atom": 66, "magnetic_order": "ferromagnetic"}, "notes_on_the_results": {"notes": ["The plasma frequency is 2.39 eV along b, 2.15 at 37° from [101] and 1.79 at 24° from [10−1], with a root mean square of 2.12.", "The resistivity times λ is 22.4 × 10⁻¹⁶ Ω m² along b, 28.3 at 31° from the normal to the ab plane and 40.6 at 17° from [10−1], with a harmonic mean of 28.7.", "The mean plasma frequency is 1.42 eV for the majority spin and 1.58 eV for the minority spin, which add in squares. In these sums the two spins have 0.46 and 0.45 states per eV and atom, with root-mean-square velocities of 2.32 and 2.61 × 10⁵ m/s. With one relaxation time, the current's spin polarisation is 11%, in favour of the minority spin.", "The remaining notes are on the crystal's structure and ground state.", "DFT often gives a metal weak moments that the real one lacks, so this one's may not be real."]}, "run_times": {"this_property": ["r²SCAN single point with band energies, 14 runs (10 atoms, 336 k-points, spin-polarised): from 53 s (bands at 82 k-points) to 2.8 min (bands at 749 k-points) on 16 vCPUs, summing to 21 min.", "BoltzTraP2, band interpolation and Boltzmann transport, 4 runs (10 atoms, 16 bands): from 5 s (82 irreducible k-points) to 14 s (1,319 irreducible k-points) on 4 vCPUs (AMD EPYC), summing to 31 s.", "BoltzTraP2, band interpolation and Boltzmann transport (10 atoms, 16 bands, 3,749 irreducible k-points): 37 s on 32 vCPUs (Intel Xeon).", "Together these used 5.9 vCPU-hours."]}}